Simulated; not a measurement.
{"formula": "Ni13Ga3Ge6", "space_group": "P3_121", "property": "Bader charges", "method": {"name": "r²SCAN, with Bader's analysis of the density", "program": "our DFT code", "known_error": "In our tests on over 100 crystals, our DFT code's and VASP's mean charges of an element differed by 0.01 e in the median, and by about 0.3 e at most, in perchlorates, where our DFT code's match a calculation with all the electrons."}, "notes": ["Sites are numbered by element in the order of the structure's list, and are given only where an element's atoms differ by 0.05 e or more.", "A Bader charge is not an oxidation state: in a salt it's usually smaller, and in an alloy it also counts how the atoms share the space.", "Our own script averages the atoms' charges, and gives any maximum of the density on a bond between two like atoms of a non-metal or metalloid to those atoms.", "Electrons between the atoms, as in an electride, count as an atom's unless the density has a maximum there."], "values": {"mean_charges_e": {"Ni": -0.15, "Ga": 0.39, "Ge": 0.13}, "charges_of_unlike_sites_e": {"Ni1": -0.17, "Ni2": -0.17, "Ni3": -0.12, "Ni4": -0.09, "Ni5": -0.1, "Ni6": -0.17, "Ni7": -0.22, "Ni8": -0.18}, "mean_basin_volumes_Å3": {"Ni": 11.1, "Ga": 12.4, "Ge": 13.7}}, "structure": {"cell": {"a": 7.816, "c": 14.949}, "sites": [["Ni", "3a", 0.0063, 0, "1/3"], ["Ni", "3a", 0.4933, 0, "1/3"], ["Ni", "3b", 0.9984, 0, "5/6"], ["Ni", "6c", 0.0033, 0.4963, 0.8341], ["Ni", "6c", 0.0029, 0.5051, 0.3311], ["Ni", "6c", 0.1596, 0.8188, 0.24], ["Ni", "6c", 0.1659, 0.3403, 0.2493], ["Ni", "6c", 0.3219, 0.6638, 0.0869], ["Ga", "3b", 0.4892, 0, "5/6"], ["Ga", "6c", 0.1142, 0.8071, 0.7468], ["Ge", "6c", 0.1161, 0.3081, 0.4104], ["Ge", "6c", 0.1669, 0.8334, 0.4139], ["Ge", "6c", 0.3081, 0.6163, 0.9222]], "relaxed_in": "r²SCAN", "starting_structure": "a calculated one from the Materials Project"}, "ground_state": {"method": "r²SCAN", "program": "our DFT code", "energy_above_hull_meV_per_atom": 4, "magnetic_order": "none"}, "run_times": {"this_property": ["Our DFT code, r²SCAN single point with Bader charges (66 atoms, 196 k-points): 5.7 min on 16 vCPUs (AMD EPYC)."]}}